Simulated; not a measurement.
{"material": "P6/mmm YSi₂(11-20) on Pm-3m HfRu(111)", "family": "joints between two conductors", "design": {"substrate": "HfRu", "film": "YSi2 P6/mmm", "fit": 1}, "method": "One abrupt interface between two stoichiometric slabs in vacuum, at 0 K, with the film strained to the substrate. Indices are on the axes of each space group's standard setting. Each crystal was relaxed beforehand in r²SCAN+rVV10 in VASP. The learned potential PET-MAD ranked its faces and endings, and with D3 chose the arrangement, and but for magnetic metals and some other magnets set the film's thinning and inner displacements and each slab's far face, which DFT holds as they are. r²SCAN+rVV10 in our DFT code (PAW, 480 eV, dipole correction) relaxed up to 6 Å on each side of the interface, and the same atoms of each slab alone, for up to three pairs of endings. The values are those of the pair with the highest work of separation less the cost of its two cuts, which is the potential's less what the bare slabs gain in DFT.", "check_against_measurements": {"summary": "The works were compared with published values for 30 pairs. The 6 pairs of solid elements, whose values rest on estimated surface energies, were 0.27 J/m² off (root mean square), but the 24 of a metal on a carbide, nitride or boride, mostly measured as liquid drops and then raised by 28% (the median by which the solid metals' calculated surface energies exceed their liquids' measured surface tensions), were 1.3 J/m² too high on average, and their differences hardly beat predicting none (1.15 against 1.26 J/m²). The work functions of 41 faces, nearly all of elements, were 0.31 eV off, and 0.11 eV too low on average. Works between other compounds, and the distance, are unchecked. About a fifth of the library was added after this comparison: most of its magnets, ordered alloys and semimetals, every crystal of over 24 atoms, and those with Pr, Nd or a noble gas.", "properties": {"work of separation": {"bar": "missed, with an error in a change of 1.18 J/m², against a bar of 0.45 and 1.44 for predicting no change", "least_change_taken_as_resolved": "1.45 J/m²"}, "contact potential": {"bar": "missed, with an error in a change of 0.41 eV, against a bar of 0.30 and 0.82 for predicting no change", "least_change_taken_as_resolved": "0.45 eV"}}}, "warnings": ["Nothing tests how far the two crystals would react in time, or whether this interface could be grown. Other faces, endings or oxygen contents can give very different values."], "caution": "Some of these results are doubtful; see the notes after them.", "substrate": {"formula": "HfRu", "space_group": "Pm-3m", "lattice_lengths_A": [3.219, 3.219, 3.219], "face": "(111)", "cells_in_the_ending": 1, "outer_planes_before_relaxing": "Ru, Hf at 0.9 Å, Ru at 1.9 Å, Hf at 2.8 Å", "on_the_relaxed_bare_face": "each element's outermost atom lies at a depth of 0.0 Å for Ru and 0.7 Å for Hf", "bare_work_function_eV": 4.18}, "film": {"formula": "YSi2", "space_group": "P6/mmm", "lattice_lengths_A": [4.067, 4.067, 3.975], "face": "(11-20)", "cells_in_the_ending": 1, "outer_planes_before_relaxing": "YSi₂, YSi₂ at 2.0 Å", "on_the_relaxed_bare_face": "each element's outermost atom lies at a depth of 0.0 Å for Si and 0.3 Å for Y", "note": "The lattice lengths are the unstrained crystal's, and the bare levels the strained film's.", "bare_work_function_eV": 3.79}, "fit": "2 cells of YSi₂(11-20) on 3 of HfRu(111), with [1-101] along [1-21], in 53.9 Å² and 78 atoms; the film is strained by −0.8% and −3.0% in the plane and +2.7% along its normal", "values": {"work_of_separation_J_per_m2": 3.94, "shortest_distance_across_A": 2.37, "contact_potential_eV": -0.39}, "standard_errors": {}, "definitions": {"work_of_separation_J_per_m2": "The energy to part the interface into two relaxed slabs, with the film still strained.", "shortest_distance_across_A": "The shortest distance between an atom of the substrate and one of the film.", "contact_potential_eV": "The film's work function less the substrate's, on the bare faces that join."}, "search": ["the learned potential PET-MAD, with D3's dispersion, relaxed 32 placings of 2 pairs of endings, and has a work of separation of 4.06 J/m² for this one", "HfRu ends, before relaxing and in one cell of its face, in Ru, Hf at 0.9 Å, Ru at 1.9 Å, Hf at 2.8 Å", "YSi₂ ends, before relaxing and in one cell of its face, in YSi₂, YSi₂ at 2.0 Å"], "other_endings": [], "bonding": "shortest distance across 2.37 Å (Si–Ru, the film's atom first); contacts within 1.17 times their covalent radii and 0.7 Å of both atoms' shortest: Si–Ru 18.6 per nm² at 2.37–2.77 Å, Y–Ru 1.9 per nm² at 2.68 Å, Si–Hf 14.9 per nm² at 2.92–3.04 Å, Y–Hf 1.9 per nm² at 3.11 Å", "structure": {"cell_A": [[0.0, 7.886, 0.0], [-6.829, -3.943, 0.0], [0.0, 0.0, 38.4]], "symbols": "Hf Ru Hf Ru Hf Ru Hf Ru Hf Ru Hf Ru Hf Ru Hf Ru Hf Ru Hf Ru Hf Ru Hf Ru Hf Ru Hf Ru Hf Ru Hf Ru Hf Ru Hf Ru Hf Ru Hf Ru Hf Ru Y Si Si Y Si Si Y Si Si Y Si Si Y Si Si Y Si Si Y Si Si Y Si Si Y Si Si Y Si Si Y Si Si Y Si Si", "substrate_atoms": 42, "positions_from_the_learned_potential_A": [[-4.55, 2.63, 7.12], [-2.27, 1.31, 8.04], [-4.55, -0.0, 8.81], [-4.55, 2.63, 9.79], [-2.28, 1.31, 10.72], [-4.55, -0.0, 11.67], [-4.55, 2.63, 12.61], [-2.28, 1.31, 13.54], [-4.55, -0.0, 14.46], [-4.55, 2.63, 15.4], [-2.25, 1.29, 16.37], [-4.54, -0.04, 17.22], [-4.47, 2.68, 18.11], [-2.38, 1.15, 19.09], [-6.83, -1.32, 7.12], [-4.55, 5.26, 8.04], [-6.83, 3.94, 8.81], [-6.83, -1.32, 9.79], [-4.55, 5.26, 10.72], [-6.83, 3.94, 11.67], [-6.83, -1.31, 12.61], [-4.55, 5.26, 13.54], [-0.0, 0.01, 14.46], [-6.83, -1.31, 15.42], [-4.56, -2.59, 16.37], [-0.03, 0.03, 17.23], [-0.09, 2.69, 18.43], [-4.74, -2.62, 19.09], [-2.27, 6.57, 7.12], [-6.83, 1.31, 8.04], [-2.28, 3.94, 8.81], [-2.28, 6.57, 9.79], [-6.83, 1.31, 10.72], [-2.28, 3.94, 11.67], [-2.28, 6.57, 12.61], [-6.83, 1.31, 13.54], [-2.28, 3.94, 14.49], [-2.28, -1.31, 15.42], [-0.01, 5.25, 16.33], [-2.25, 3.96, 17.26], [-2.27, 6.47, 18.43], [-6.57, 1.46, 18.92], [-5.9, -2.1, 31.01], [-1.89, 2.78, 31.28], [-6.49, 2.87, 31.28], [-0.77, 4.8, 29.17], [-0.18, 7.72, 29.17], [-1.36, 1.87, 29.17], [-5.89, -2.1, 27.08], [-1.9, 2.82, 27.11], [-6.47, 2.83, 27.11], [-0.76, 4.8, 25.06], [-0.18, 7.74, 25.05], [-1.34, 1.84, 25.07], [-5.89, -2.09, 23.01], [-1.92, 2.78, 23.02], [-6.47, 2.88, 22.96], [-0.8, 4.78, 21.23], [-6.74, 3.86, 19.63], [-1.15, 1.83, 20.98], [-2.48, -0.13, 31.01], [-5.3, 0.81, 31.28], [-3.07, 4.85, 31.28], [-4.19, 2.83, 29.17], [-3.6, 5.75, 29.17], [-4.78, -0.1, 29.17], [-2.48, -0.13, 27.08], [-5.32, 0.84, 27.11], [-3.05, 4.81, 27.11], [-4.2, 2.81, 25.08], [-3.61, 5.78, 25.07], [-4.76, -0.11, 25.05], [-2.46, -0.13, 23.02], [-5.28, 0.82, 22.96], [-3.09, 4.81, 23.02], [-4.18, 2.83, 21.17], [-3.54, -1.93, 20.99], [-4.58, 0.11, 19.62]], "relaxed_positions_A": [[-4.55, 2.63, 7.12], [-2.27, 1.31, 8.04], [-4.55, -0.0, 8.81], [-4.55, 2.63, 9.79], [-2.28, 1.31, 10.72], [-4.55, -0.0, 11.67], [-4.55, 2.63, 12.61], [-2.28, 1.31, 13.54], [-4.55, -0.0, 14.45], [-4.55, 2.63, 15.39], [-2.25, 1.29, 16.34], [-4.54, -0.03, 17.19], [-4.45, 2.69, 18.14], [-2.38, 1.1, 19.09], [-6.83, -1.32, 7.12], [-4.55, 5.26, 8.04], [-6.83, 3.94, 8.81], [-6.83, -1.32, 9.79], [-4.55, 5.26, 10.72], [-6.83, 3.94, 11.67], [-6.83, -1.31, 12.61], [-4.55, 5.26, 13.54], [0.0, 0.0, 14.46], [-6.82, -1.32, 15.41], [-4.56, -2.6, 16.34], [-0.02, 0.03, 17.19], [-0.1, 2.68, 18.41], [-4.79, -2.6, 19.1], [-2.27, 6.57, 7.12], [-6.83, 1.31, 8.04], [-2.28, 3.94, 8.81], [-2.28, 6.57, 9.79], [-6.83, 1.31, 10.72], [-2.28, 3.94, 11.67], [-2.28, 6.57, 12.61], [-6.83, 1.31, 13.54], [-2.27, 3.94, 14.48], [-2.27, -1.31, 15.41], [-0.01, 5.25, 16.31], [-2.25, 3.96, 17.2], [-2.28, 6.45, 18.41], [-6.57, 1.46, 18.92], [-5.94, -2.1, 31.02], [-1.93, 2.78, 31.29], [-6.53, 2.87, 31.3], [-0.81, 4.8, 29.19], [-0.22, 7.72, 29.18], [-1.4, 1.87, 29.18], [-5.93, -2.11, 27.1], [-1.94, 2.82, 27.12], [-6.51, 2.83, 27.12], [-0.81, 4.78, 25.1], [-0.21, 7.73, 25.06], [-1.37, 1.83, 25.08], [-5.92, -2.11, 23.04], [-1.95, 2.76, 23.04], [-6.52, 2.86, 22.99], [-0.82, 4.77, 21.29], [-6.77, 3.83, 19.59], [-1.2, 1.88, 21.0], [-2.52, -0.13, 31.02], [-5.34, 0.81, 31.29], [-3.11, 4.84, 31.3], [-4.23, 2.82, 29.19], [-3.64, 5.75, 29.18], [-4.82, -0.1, 29.18], [-2.52, -0.13, 27.1], [-5.36, 0.84, 27.12], [-3.09, 4.8, 27.12], [-4.22, 2.81, 25.13], [-3.65, 5.77, 25.08], [-4.79, -0.12, 25.06], [-2.5, -0.15, 23.04], [-5.32, 0.79, 22.99], [-3.13, 4.79, 23.04], [-4.2, 2.82, 21.24], [-3.52, -2.01, 21.0], [-4.62, 0.11, 19.59]], "largest_force_eV_per_A": 0.02}, "notes_on_the_results": {"warnings": ["The joined cell has rearranged, moving an atom of Si in YSi₂ by 1.3 Å, and another search could end elsewhere.", "The crystals have begun to react or mix, and the values include that. These atoms have lost at least half of their shortest bonds to their own crystal, and are bonded to the other: 2 Si of YSi₂ (from Si to Ru)."]}, "run_times": ["structure search with the learned potential PET-MAD and D3 (78 atoms): 152 s on 16 vCPUs (AMD EPYC).", "r²SCAN+rVV10 relaxation of a slab in our DFT code, 3 runs (36 to 78 atoms): 55 to 433 s each on 16 vCPUs (AMD EPYC, Intel Xeon).", "r²SCAN+rVV10 single point of a slab in our DFT code, 3 runs (36 to 78 atoms): 44 to 211 s each on 16 vCPUs (AMD EPYC, Intel Xeon)."]}